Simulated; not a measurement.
{"formula": "Zn12InAl6", "space_group": "R-3m", "property": "electric field gradients and quadrupole couplings", "method": {"name": "r²SCAN", "program": "dft", "known_error": "In our tests on 74 crystals, 83 quadrupole couplings of various elements lay typically 10% from the measured ones, and within 25% four times in five, though small ones can be far off."}, "notes": ["The gradients are for atoms at rest. Vzz is the tensor's principal value of largest size. A coupling is the size of eQVzz/h, for the isotope's tabulated quadrupole moment Q (Stone, IAEA, INDC(NDS)-0833, 2021). A site's number counts its element's sites in the structure's order.", "Spin–orbit coupling is left out, which can move the gradients at and beside In. In our tests it moved some heavy elements' by next to nothing, and Bi's in Bi₂Se₃ by over half."], "caution": "Some of these results are doubtful; see the notes after them.", "values": {"sites": {"Zn1": {"Vzz_1e21_V_per_m2": 2.74, "asymmetry": 0.57, "isotope": "67Zn", "quadrupole_coupling_size_MHz": 8.07, "highest_NQR_line_MHz": 2.29}, "Zn2": {"Vzz_1e21_V_per_m2": 1.89, "asymmetry": 0.7, "isotope": "67Zn", "quadrupole_coupling_size_MHz": 5.57, "highest_NQR_line_MHz": 1.55}, "In": {"Vzz_1e21_V_per_m2": -25.6, "asymmetry": 0.0, "isotope": "115In", "quadrupole_coupling_size_MHz": 478, "highest_NQR_line_MHz": 79.6}, "Al": {"Vzz_1e21_V_per_m2": -0.65, "asymmetry": 0.9, "Vzz_axis": "at right angles to c", "isotope": "27Al", "quadrupole_coupling_size_MHz": 2.29, "highest_NQR_line_MHz": 0.616}}}, "structure": {"cell": {"a": 11.415, "c": 8.579}, "sites": [["Zn", "18f", 0.3903, 0, 0], ["Zn", "18h", 0.0812, 0.9188, 0.7681], ["In", "3b", 0, 0, 0.5], ["Al", "18h", 0.1315, 0.8685, 0.063]], "relaxed_in": "r²SCAN", "starting_structure": "a calculated one from the Alexandria database"}, "ground_state": {"method": "r²SCAN", "program": "dft", "energy_above_hull_meV_per_atom": 107, "magnetic_order": "none"}, "notes_on_the_results": {"notes": ["At Al, a coarser mesh of k-points changes the gradient by 6%.", "By Löwdin's projections, Al's p orbital along the axis of Vzz holds 0.98 electrons, and the two across it 1.03 each on average. These counts move charge from anions to cations, so they compare only between sites with like neighbours, and to about 0.03 electron. In our tests an imbalance of under 0.2 electron followed the gradient poorly.", "At Zn1, Zn2 and In, a coarser mesh of k-points may change the gradient by up to a quarter, or by 0.04 × 10²¹ V/m² where it is small.", "Where the asymmetry is near 1, Vzz's sign and axis say little."]}, "run_times": {"this_property": ["r²SCAN single point with electric field gradients, 2 runs (19 atoms): 8 s (9×9×9 k-mesh) and 11 s (7×7×7 k-mesh) on 16 vCPUs.", "r²SCAN single point (19 atoms, 7×7×7 k-mesh): 21 s on 16 vCPUs (Intel Xeon).", "Together these used 11 vCPU-minutes."]}}